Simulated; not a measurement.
{"formula": "Mn", "space_group": "Im-3m", "property": "relaxed structure and formation energy", "method": {"name": "r²SCAN", "program": "dft", "known_error": "On elements in our tests, it missed measured volumes by 1.5% on average. Its competing phases and elements may have used any of our builds. Put on one zero, their energies agreed within 0.13 meV per atom in nine of ten, but about one magnetic run in fifty ended in another state."}, "notes": ["A learned potential took the relaxation's first steps, and DFT finished it. No distortion of lower symmetry was looked for, except any that an order of spins or orbitals brings, so the crystal may be unstable against one.", "The hull is built from a list of measured and predicted phases of these elements, in the same method. Most of those were relaxed by a learned potential and then loosely by DFT, which in a few left the potential's cell as it was.", "In our tests the cohesive energies of 22 transition metals missed by 0.4 eV per atom on average, and a compound carries its elements' errors in proportion.", "The states at the Fermi level are averaged over about 0.1 eV.", "r²SCAN can give a metal moments that are too large, or that the real one lacks, and can choose the wrong order.", "r²SCAN's large moments on Mn made several metals' volumes over 5% too large in our tests."], "caution": "Some of these results are doubtful; see the notes after them.", "structure": {"cell": {"a": 3.102}, "sites": [["Mn", "2a", 0, 0, 0]], "relaxed_in": "r²SCAN", "before_relaxation": {"source": "a calculated one from the Open Quantum Materials Database", "space_group": "P6/mmm", "cell": {"a": 3.876, "c": 2.443}, "sites": [["Mn", "1a", 0, 0, 0], ["Mn", "2d", "1/3", "2/3", 0.5]]}}, "values": {"formation_energy_eV_per_atom": 0.0, "energy_above_hull_meV_per_atom": 0, "cohesive_energy_eV_per_atom": 3.23, "band_gap_eV": 0.0, "states_at_fermi_level_per_eV_per_atom": 0.71, "unenhanced_sommerfeld_coefficient_mJ_per_K2_per_mol_of_atoms": 1.66, "density_g_per_cm3": 6.11, "volume_Å3_per_atom": 14.93, "magnetic_order": "antiferromagnetic", "kind_of_order_is_decided_in_this_method": true, "net_moment_μB_per_formula_unit": 0.0, "dimensions_of_bonding": 3, "is_polar": false, "nearest_neighbours_Å": {"Mn–Mn": 2.69}, "neighbours": {"Mn": "14 Mn (8 at 2.69 and 6 at 3.10 Å)"}}, "measured": ["Measured on Mn (cubic): Sommerfeld coefficient 14 mJ/(K²·mol of atoms).", "Measured on Mn (phase not stated): Sommerfeld coefficient 13.8 mJ/(K²·mol of atoms) (2 to 4 K).", "Measured on Mn (P4132): band gap 0 eV (a metal, no gap).", "Measured on Mn (phase not stated): band gap 0 eV (a metal, no gap).", "Measured on Mn (I-43m): cohesive energy 67 kcal/mol, or 2.91 eV per atom (300 K).", "Measured on Mn (I-43m): cohesive energy 285 kJ/mol, or 2.95 eV per atom (heat of atomization).", "Measured on Mn (I-43m): cohesive energy 2.98 eV per atom (sublimation energy).", "Measured: density 6.28 g/cm³ (δ).", "Measured on Mn (β, P4332): formation enthalpy 2 kJ/mol (298 K).", "Measured on Mn (β, P4332): formation enthalpy 2 kJ/mol, or 0.021 eV/atom (298 K).", "Measured on Mn (I-43m): volume 12.21 Å³/atom (298 K, diffraction)."], "notes_on_the_results": {"notes": ["The crystal's relaxation began in space group P6/mmm with 3 atoms in the primitive cell, and didn't keep that symmetry, though it ended within 0.03 Å of some that it had lacked.", "The formation energy is relative to antiferromagnetic δ-Mn (lower in r²SCAN than its usual form).", "Another structure of this formula, a measured one (COD 9011068) in space group I-43m, lies 119 meV per atom above the crystal.", "Not all of this formula's structures in our list were calculated, and another may lie nearer to the crystal in energy than the one that is 119 meV per atom higher."]}, "run_times": {"relaxation_and_ground_state": ["The learned potential PET-OMat, first guess at the structure, which DFT may not use (3 atoms): 6 s on 4 vCPUs (AMD EPYC).", "r²SCAN single point, 23 runs (spin-polarised): from 5 s (3 atoms, 832 k-points, light settings) to 34 s (3 atoms, 1,134 k-points, light settings) on 4 vCPUs (Intel Xeon), summing to 4.7 min.", "r²SCAN relaxation (3 atoms, 1,500 k-points, spin-polarised, 12 steps): 3.3 min on 4 vCPUs (Intel Xeon).", "r²SCAN relaxation, 4 runs (spin-polarised): from 4 s (6 atoms, 525 k-points, 4 steps) to 10 s (6 atoms, 972 k-points, 6 steps) on 16 vCPUs, summing to 27 s.", "r²SCAN single point with band energies (2 atoms, 6,750 k-points, bands at 663 k-points, spin-polarised): 33 s on 4 vCPUs (Intel Xeon).", "Together these used 42 vCPU-minutes."]}}